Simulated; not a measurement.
{"formula": "Ag5CuF6", "space_group": "P-1", "property": "plasma frequency and Fermi velocity", "method": {"name": "r²SCAN", "program": "The DFT code and BoltzTraP2 26.3.1", "known_error": "In our tests on 28 metals, its plasma frequencies missed the measured ones by 13% in the median and were mostly too high, most of all in the magnets Fe and FeSn, at 1.7 and 2.6 times the measured."}, "notes": ["BoltzTraP2 interpolated the bands from 662 irreducible k-points. The sums over the Fermi surface are at 300 K, without spin–orbit coupling. The plasma frequency is Drude's, unscreened. All electrons are taken to have one mean free path λ, which isn't calculated. Correlations that make electrons heavier are left out.", "These are the figures of the magnetic order that is given, and can change much with that order.", "The remaining notes are on the crystal's structure and ground state.", "Without a U, r²SCAN can turn an insulating oxide or halide with moments into a metal.", "r²SCAN can give a metal moments that are too large, or that the real one lacks, and can choose the wrong order."], "caution": "The crystal's structure or ground state is in some doubt; see the notes after the results.", "values": {"plasma_frequency_eV": 2.11, "rms_fermi_velocity_1e5_m_per_s": 3.46, "resistivity_times_mean_free_path_1e-16_ohm_m2": 41.5, "lowest_plasma_frequency_eV": 2.01, "highest_plasma_frequency_eV": 2.28, "resistivity_times_mean_free_path_along_best_axis_1e-16_ohm_m2": 35.9, "resistivity_times_mean_free_path_along_worst_axis_1e-16_ohm_m2": 45.6, "spin_polarisation_of_current_percent": 15}, "structure": {"cell": {"a": 6, "b": 5.644, "c": 5.923, "alpha": 118.53, "beta": 97.28, "gamma": 101.66}, "sites": [["Ag", "1a", 0, 0, 0], ["Ag", "2i", -0.0199, 0.6302, 0.2591], ["Ag", "2i", 0.4083, 0.8273, 0.1516], ["Cu", "1h", 0.5, 0.5, 0.5], ["F", "2i", 0.3459, 0.3488, 0.1287], ["F", "2i", 0.2739, 0.6943, 0.6239], ["F", "2i", 0.2632, 0.13, 0.4951]], "relaxed_in": "r²SCAN", "starting_structure": "a calculated one from the Alexandria database"}, "ground_state": {"method": "r²SCAN", "program": "dft", "energy_above_hull_meV_per_atom": 70, "magnetic_order": "ferromagnetic", "kind_of_order_is_decided_in_this_method": false}, "notes_on_the_results": {"notes": ["The plasma frequency is 2.28 eV at 15° from [011], 2.02 at 13° from the normal to the bc plane and 2.01 at 7° from [01−1], with a root mean square of 2.11.", "The resistivity times λ is 35.9 × 10⁻¹⁶ Ω m² at 8° from [011], 44.3 at 12° from [01−1] and 45.6 at 7° from the normal to the bc plane, with a harmonic mean of 41.5.", "The mean plasma frequency is 1.60 eV for the majority spin and 1.38 eV for the minority spin, which add in squares. In these sums the two spins have 0.07 and 0.12 states per eV and atom, with root-mean-square velocities of 4.29 and 2.85 × 10⁵ m/s. With one relaxation time, the current's spin polarisation is 15%, in favour of the majority spin.", "The remaining notes are on the crystal's structure and ground state.", "The crystal's relaxation moved far from the starting structure.", "The magnetic order is undecided, since the lowest states are too close to rank with confidence."]}, "run_times": {"this_property": ["r²SCAN single point with band energies, 4 runs (12 atoms, 640 k-points, spin-polarised): from 50 s to 92 s (both of those: bands at 331 k-points) on 16 vCPUs, summing to 4.3 min.", "BoltzTraP2, band interpolation and Boltzmann transport, 2 runs (12 atoms, 3 bands): 3 s (226 irreducible k-points) and 3 s (662 irreducible k-points) on 4 vCPUs (AMD EPYC).", "Together these used 69 vCPU-minutes."]}}